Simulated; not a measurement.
{"formula": "NaLi2PaS4", "space_group": "P2/m", "property": "electric field gradients and quadrupole couplings", "method": {"name": "r²SCAN", "program": "dft", "known_error": "In our tests on 74 crystals, 83 quadrupole couplings of various elements lay typically 10% from the measured ones, and within 25% four times in five, though small ones can be far off."}, "notes": ["The gradients are for atoms at rest. Vzz is the tensor's principal value of largest size. A coupling is the size of eQVzz/h, for the isotope's tabulated quadrupole moment Q (Stone, IAEA, INDC(NDS)-0833, 2021). A site's number counts its element's sites in the structure's order. The gradients are calculated with harder PAW data than usual, which can change the gradients at elements other than Pa by about a tenth.", "Spin–orbit coupling is left out, which can move the gradients at and beside Pa. In our tests it moved some heavy elements' by next to nothing, and Bi's in Bi₂Se₃ by over half.", "The remaining notes are on the crystal's structure and ground state.", "Few compounds of Pa have been made, so a missing competing phase is likelier than usual.", "The gap in r²SCAN is typically 20 to 30% too narrow, by our tests.", "With spin–orbit coupling a gap in r²SCAN is usually too narrow, so it needn't be nearer the real one than the gap without."], "caution": "Some of these results are doubtful; see the notes after them.", "structure": {"cell": {"a": 6.413, "b": 4.006, "c": 6.692, "beta": 108}, "sites": [["Na", "1a", 0, 0, 0], ["Li", "1e", 0.5, 0.5, 0], ["Li", "1g", 0.5, 0, 0.5], ["Pa", "1f", 0, 0.5, 0.5], ["S", "2m", 0.2473, 0, 0.7303], ["S", "2n", 0.2497, 0.5, 0.2687]], "relaxed_in": "r²SCAN", "starting_structure": "a calculated one from the Alexandria database"}, "values": {"sites": {"Na": {"Vzz_1e21_V_per_m2": -0.31, "asymmetry": 0.68, "isotope": "23Na", "quadrupole_coupling_size_MHz": 0.789, "highest_NQR_line_MHz": 0.423}, "Li1": {"Vzz_1e21_V_per_m2": -0.068, "asymmetry": 0.19, "isotope": "7Li", "quadrupole_coupling_size_MHz": 0.066, "highest_NQR_line_MHz": 0.033}, "Li2": {"Vzz_1e21_V_per_m2": -0.025, "asymmetry": 0.94, "isotope": "7Li", "quadrupole_coupling_size_MHz": 0.024, "highest_NQR_line_MHz": 0.014}, "Pa": {"Vzz_1e21_V_per_m2": -23.0, "asymmetry": 0.95, "Vzz_axis": "towards a neighbouring S"}, "S1": {"Vzz_1e21_V_per_m2": -2.97, "asymmetry": 0.17, "isotope": "33S", "quadrupole_coupling_size_MHz": 4.98, "highest_NQR_line_MHz": 2.5}, "S2": {"Vzz_1e21_V_per_m2": -0.9, "asymmetry": 0.2, "isotope": "33S", "quadrupole_coupling_size_MHz": 1.51, "highest_NQR_line_MHz": 0.759}}}, "ground_state": {"method": "r²SCAN", "program": "dft", "energy_above_hull_meV_per_atom": 44, "magnetic_order": "none"}, "notes_on_the_results": {"notes": ["Where the asymmetry is near 1, Vzz's sign and axis say little."]}, "run_times": {"this_property": ["r²SCAN single point with electric field gradients (8 atoms, 240 k-points, 800 eV cutoff): 80 s on 4 vCPUs (Intel Xeon)."]}}